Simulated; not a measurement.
{"formula": "GaSnO2", "space_group": "R-3m", "property": "Bader charges", "method": {"name": "r²SCAN, with Bader's analysis of the density", "program": "our DFT code", "known_error": "In our tests on over 100 crystals, our DFT code's and VASP's mean charges of an element differed by 0.01 e in the median, and by about 0.3 e at most, in perchlorates, where our DFT code's match a calculation with all the electrons."}, "notes": ["A Bader charge is not an oxidation state: in a salt it's usually smaller, and in an alloy it also counts how the atoms share the space.", "Our own script averages the atoms' charges, and gives any maximum of the density on a bond between two like atoms of a non-metal or metalloid to those atoms.", "Electrons between the atoms, as in an electride, count as an atom's unless the density has a maximum there.", "The values leave out spin–orbit coupling."], "structure": {"cell": {"a": 3.046, "c": 19.797}, "sites": [["Ga", "3a", 0, 0, 0], ["Sn", "3b", 0, 0, 0.5], ["O", "6c", 0, 0, 0.3836]], "relaxed_in": "r²SCAN", "starting_structure": "a calculated one from the Alexandria database"}, "values": {"mean_charges_e": {"Ga": 1.97, "Sn": 0.68, "O": -1.33}, "mean_basin_volumes_Å3": {"Ga": 7.4, "Sn": 20.7, "O": 12.5}}, "ground_state": {"method": "r²SCAN", "program": "our DFT code", "energy_above_hull_meV_per_atom": 131, "magnetic_order": "none"}, "run_times": {"this_property": ["Our DFT code, r²SCAN single point with Bader charges (4 atoms, 4,624 k-points): 21 s on 4 vCPUs (AMD EPYC)."]}}